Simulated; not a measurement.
{"formula": "PrBi2O4I", "space_group": "P4/mmm", "property": "Bader charges", "method": {"name": "r²SCAN, with Bader's analysis of the density", "program": "our DFT code", "known_error": "In our tests on ten compounds of lanthanides with 4f in the core, our DFT code's charge on the lanthanide was 0.03 to 0.08 e higher than VASP's, and no other element's differed by more."}, "notes": ["A Bader charge is not an oxidation state: in a salt it's usually smaller, and in an alloy it also counts how the atoms share the space.", "Our own script averages the atoms' charges, and gives any maximum of the density on a bond between two like atoms of a non-metal or metalloid to those atoms.", "The values leave out spin–orbit coupling.", "The remaining notes are on the crystal's structure and ground state.", "Pr is calculated as trivalent, with its 4f electrons held in the core, so their moment and levels are left out. Its PAW file is pslibrary's, regenerated with an added f projector that was set by agreement with VASP.", "Pr's filled 4f level can really lie above the anions' bands, and narrow the gap greatly.", "The gap in r²SCAN is typically 20 to 30% too narrow, by our tests.", "With spin–orbit coupling a gap in r²SCAN is usually too narrow, so it needn't be nearer the real one than the gap without.", "The ground state's values with spin–orbit coupling are our DFT code's without it, plus the changes that VASP finds in r²SCAN, since our DFT code can't add it with our PAW files that hold 4f electrons in the core."], "caution": "The crystal's structure or ground state is in some doubt; see the notes after the results.", "values": {"mean_charges_e": {"Pr": 2.26, "Bi": 1.83, "O": -1.32, "I": -0.65}, "mean_basin_volumes_Å3": {"Pr": 16.5, "Bi": 20.9, "O": 14.1, "I": 41.2}}, "structure": {"cell": {"a": 3.993, "c": 9.766}, "sites": [["Pr", "1a", 0, 0, 0], ["Bi", "2h", 0.5, 0.5, 0.2598], ["O", "4i", 0, 0.5, 0.1519], ["I", "1b", 0, 0, 0.5]], "relaxed_in": "r²SCAN", "starting_structure": "a measured one from the Crystallography Open Database"}, "ground_state": {"method": "r²SCAN", "program": "our DFT code", "energy_above_hull_meV_per_atom": 0, "magnetic_order_without_4f_moments": "none"}, "notes_on_the_results": {"notes": ["The remaining notes are on the crystal's structure and ground state.", "The ground state's band edges weren't searched for again with spin–orbit coupling, so its gap with that may be too wide."]}, "run_times": {"this_property": ["Our DFT code, r²SCAN single point with Bader charges (8 atoms, 256 k-points): 16 s on 4 vCPUs (AMD EPYC)."]}}